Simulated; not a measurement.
{"fragment": "N", "formula": "N", "face": "tetragonal WSi₂(112)", "about": "Part of a network of reactions for the thermal atomic layer deposition of WSi2 on itself. The slab was cut from the crystal at rev-vdW-DF2's lattice (a = 3.226, c = 7.858 Å), and is 8.4 Å thick, with its lowest 57% of atoms held and Si outermost. In rev-vdW-DF2 it had the lowest surface energy of 19 endings of 9 low-index faces that aren't polar, each in its smallest cell, at chemical potentials midway between those of the film's equilibria with its two neighbouring solids. In rev-vdW-DF2's tests of this slab with Cl, CO and an adatom, a finer k-mesh than the energies' moved an energy of adsorption by up to 0.005 eV (0.3%), a wider cell (where the site was the same) by 0.04 eV (2.4%), and more held layers by 0.09 eV (5.5%), where the percentages are of those energies' mean size. Its outer atoms shift off their symmetric places, in patterns that lie within 0.02 eV a cell of one another. The film is taken to be this form of the crystal, though it may grow in another, or be amorphous.", "method": "Plane-wave PAW DFT. rev-vdW-DF2 made the structures and vibrations, from starts that learned potentials proposed, and r²SCAN+rVV10, optB88-vdW and RPBE are single points on those structures. optB88-vdW is close kin to rev-vdW-DF2, so their agreement shows little, and RPBE has no dispersion, so it binds large fragments too weakly. A star marks what is adsorbed. Each fragment is alone in its cell on a clean face, where a film that grows is crowded and rough. Energies are electronic, with no zero-point energy unless they say so. The slab is W24Si60, with its lowest 48 atoms held, in a cell of 1.24 nm² by 22.5 Å, with a dipole correction. Its k-mesh is 2×2 shifted for structures and 3×3 for energies, which are extrapolated from a Gaussian smearing of 0.2 eV. Each energy had a search for lower electronic states. rev-vdW-DF2's also tested for a magnet, and the other methods have spin only where it found one. Free molecules and solids were relaxed in rev-vdW-DF2 too, in cells and meshes of their own, and each method has one cutoff for them and the slab. Atoms count as bonded within 1.22 times the sum of their covalent radii plus 0.1 Å, and hollows of different stacking aren't told apart. Wavenumbers are with the slab held still, so by the reduced mass the stretch of a bond to one of its atoms is too low, by up to about half where that atom is much the lighter.", "search": "The learned potential PET-MAD relaxed 32 starts, which were made by docking it at random sites. Another learned potential relaxed 48 more starts. DFT relaxed 2 of the proposed structures.", "known_errors": ["Against 9 binding energies of H, O and small molecules on Ru, Rh and Ir, derived from measurements, the mean absolute error was 0.33 eV (29% of the mean size) in rev-vdW-DF2, 0.49 (43%) in r²SCAN+rVV10, 0.33 (29%) in optB88-vdW and 0.29 (25%) in RPBE. In rev-vdW-DF2, all of them were too strong. RPBE's error is mostly that of NH₃ and two alkanes, which it binds too weakly or not at all. In rev-vdW-DF2, 7 differences between them of over 0.2 eV (0.61 on average) were 25% off, and 100% had the right sign. So rev-vdW-DF2 missed our pass mark (0.2 eV and 25%, with differences under 50% off and 85% right in sign). Trends between faces are barely tested. No measured case had a halogen, a precursor or a large ligand, or was on Mo or a compound.", "A random 75 early fragments were searched again, about three times as hard and from another seed. In rev-vdW-DF2 that found a state over 0.1 eV lower (3% of a mean formation energy) in 6 of them, by at most 0.8 eV. The larger ones among them had had about 50 to 65 starts on PET-MAD, where later ones have 112."], "formation_energy_eV": {"reaction": "NH3(g) → N* + 1.5 H2(g)", "rev-vdW-DF2": -0.13, "r²SCAN+rVV10": -0.04, "optB88-vdW": -0.23, "RPBE": 0.26, "range": "0.49 eV, 297% of their mean size (0.19 eV without RPBE)", "signs": "differ, but only by RPBE's"}, "in_rev-vdW-DF2": {"bonded": "N to 2 Si and 1 W", "bonds_to_the_slab_Å": {"N1–Si(s)": [1.73, 1.75], "N1–W(s)": [2.16]}, "bader_charge_e": -1.98, "work_function_eV": {"clean": 4.63, "with_it": 4.65}, "d_band_centre_of_the_bonded_atoms_when_clean_eV": -0.31, "largest_move_of_a_slab_atom_Å": 0.42, "wavenumbers_cm-1": "380 501 736", "poses_and_their_eV_above_it_on_the_structures_mesh": [["N to 2 Si and 1 W", 0.0], ["N to 3 Si", 0.47]], "structure_Å": "N1 0.00 0.00 0.41; W(s) -0.09 -1.46 -1.19; Si(s) -1.02 1.08 -0.49; Si(s) 1.72 0.09 0.10"}, "run_times": ["a search for a fragment's poses with the learned potential PET-MAD (85 atoms): 73 s on 16 vCPUs (AMD EPYC).", "relaxations with a learned potential, and not DFT (85 atoms): 5 s on one shared H100.", "rev-vdW-DF2 relaxation of a slab, 3 runs (84 to 85 atoms): 26 to 195 s each on 16 vCPUs (AMD EPYC, Intel Xeon).", "rev-vdW-DF2 single point on a slab, with a search for lower electronic states, 3 runs (84 to 85 atoms): 18 to 300 s each on 16 vCPUs (AMD EPYC).", "r²SCAN+rVV10 single point on a slab, with a search for lower electronic states, 2 runs (84 to 85 atoms): 68 to 120 s each on 16 vCPUs (AMD EPYC).", "optB88-vdW single point on a slab, with a search for lower electronic states, 2 runs (84 to 85 atoms): 23 to 40 s each on 16 vCPUs (AMD EPYC, Intel Xeon).", "RPBE single point on a slab, with a search for lower electronic states, 2 runs (84 to 85 atoms): 18 to 35 s each on 16 vCPUs (AMD EPYC).", "rev-vdW-DF2 force constants of an adsorbate by finite differences in the DFT code (85 atoms): 225 s on 16 vCPUs (Intel Xeon)."]}